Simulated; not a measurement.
{"formula": "Be2PN3", "space_group": "Cmc2_1", "property": "point defect", "of": {"defect": "Sc on Be's site"}, "method": {"name": "r²SCAN supercell at one k-point, searched from several starting structures in PBEsol, corrected for its size, and set against HSE06's band edges", "program": "VASP 6.6.1, with our DFT code for the band edges and the permittivity, and pydefect 0.10.1 for the correction"}, "notes": ["Charges from +1 to −3 were calculated, in a supercell of 96 atoms whose images lie 9.7 Å apart. There, at one mean-value k-point, away from Γ, VASP relaxed 16 defect structures with PBEsol, and then, with r²SCAN, the best at each charge that the defect held. A relaxation stops, often at its first step in the second functional, once it is predicted to gain under 4 meV more in the first or 8 meV in the second, and that gain is counted. One that runs out of steps may have up to 50 meV left. The size correction (after Kumagai and Oba) uses a static permittivity of 8.3 to 9.4 by axis.", "Where Sc has a partly filled d or f shell, its levels are less sure, since r²SCAN misplaces such a shell.", "N₂ is taken as no richer than at 1000 K and 1 bar, and all else is at 0 K.", "The remaining notes are on the crystal's structure and ground state.", "The gap in r²SCAN is typically 20 to 30% too narrow, by our tests."], "caution": "Some of these results are doubtful; see the notes after them.", "structure": {"cell": {"a": 8.428, "b": 4.873, "c": 4.564}, "sites": [["Be", "8b", 0.1714, 0.1613, 0], ["P", "4a", 0, 0.3236, 0.484], ["N", "4a", 0, 0.3509, 0.8554], ["N", "8b", 0.16, 0.1733, 0.3794]], "relaxed_in": "r²SCAN", "starting_structure": "a calculated one, made by putting other elements into a structure from the Materials Project or the Crystallography Open Database and relaxing it with the learned potential PET-OMat"}, "values": {"host_band_gap_eV": 6.33, "stable_charges": [1, -1], "further_charges_may_be_stable": true, "transition_levels": [{"charges": "+1/-1", "above_valence_band_eV": 5.11, "below_conduction_band_eV": 1.22}], "formation_energy_with_fermi_level_at_valence_band_top_eV": {"+1": 0.02, "0": 5.14, "-1": 10.23}, "formation_energy_with_fermi_level_in_mid_gap_eV": 3.18, "growth_for_these_energies": {"favours_the_defect": "most", "chemical_potentials_from_elements_at_0_K_eV": {"Sc": -3.25, "Be": -1.78}, "in_equilibrium_with": ["solid ScN from the Materials Project", "solid ScP from the Materials Project", "solid Sc₂P₃N₇ (structure by analogy)"]}, "capture_of_a_carrier": {"charge_before": -1, "captures": "hole", "zero_phonon_line_eV": 5.09, "relaxation_energy_eV": 1.75, "mean_phonon_energy_meV": 78, "huang_rhys_factor": 22.5, "classical_barrier_to_nonradiative_capture_eV": 1.6, "emission_peak_if_radiative_eV": 3.34, "emission_width_at_300_K_eV": 0.91}}, "ground_state": {"method": "r²SCAN", "program": "our DFT code", "energy_above_hull_meV_per_atom": 0, "magnetic_order": "none"}, "notes_on_the_results": {"notes": ["Aligned by the mean electrostatic potential, HSE06's valence-band top lies 0.71 eV below r²SCAN's, and its conduction-band bottom 0.08 eV above r²SCAN's, whose gap is 5.53 eV with the supercell's settings. Unless it is said below, a deep level stays put while those edges move, so its depth changes by that edge's shift.", "The level (+1/−1) takes more than one electron at once, but there the charge 0 lies 0.02 eV higher, so near that a negative U isn't shown.", "At a charge of +1, it has 4 N at 1.97 to 2.05 Å, where Be had 4 N at 1.72 to 1.84 Å. At a charge of −1, it has 4 N at 2.00 to 2.08 Å, where Be had 4 N at 1.72 to 1.84 Å, and lies 0.3 Å off the site. At a charge of −3, it has 4 N at 2.04 to 2.16 Å and 1 P at 2.37 Å, where Be had 4 N at 1.72 to 1.84 Å.", "At a charge of −1 the defect can capture a hole from the valence-band top, which frees 5.09 eV. The atoms then move, by 3.3 amu^½ Å in mass-weighted distance, and give 1.75 eV to phonons, so the emission peaks at 3.34 eV. Of that relaxation, 0.23 eV is the correction for the cell's size, mostly for the ions' polarisation beyond it. The motion and its forces are only those within the cell. By the forces that set off that motion, the phonons' mean energy is 78 meV, and so the Huang–Rhys factor is 23. That makes the band 0.87 eV wide at half its height in the cold, and 0.91 eV at 300 K. The two states' parabolas cross 1.6 eV up, which is the classical barrier to capture without light. Any error in HSE06's gap passes into these energies. This capture is at the level (0/−1), 5.09 eV above the valence-band top and 1.24 eV below the conduction-band bottom. That isn't among the levels above, since the state at a charge of 0 misses being stable by 0.02 eV where it comes nearest. In that state, with one unpaired electron and 82% of the atoms' spin on one Sc, it has 4 N at 2.01 to 2.13 Å, where Be had 4 N at 1.72 to 1.84 Å. Stiff modes rule the phonons' mean energy, so the Huang–Rhys factor is a lower bound. In our tests in GaN, this method's emission peaks were 0.15 to 0.9 eV too low.", "At a charge of −3, but for the move of the conduction-band bottom to HSE06's, electrons are bound hardly more deeply than in the perfect crystal, if at all, and may lie on the host. So that charge isn't counted. Whether a charge more negative than −1 is stable isn't known, since that turns on an energy that this method can't give.", "These numbers aren't settled, and are only for information. With the Fermi level at the valence-band top, the formation energy came out at 16.44 eV at a charge of −2 and 22.13 eV at −3. Counted from the valence-band top, the runs put the level (−1/−3) at 5.95 eV.", "Only the nearest neighbours are listed, so longer bonds may be left out. HSE06 often makes so wide a gap too narrow, by a few tenths of an eV or, in the widest, by over 2 eV, so levels may lie further from one edge or both than is given, and one just inside the true gap may be missed. The edges' error also passes into the formation energies of charged states, and of those with a shallow or localised carrier."], "on_the_method": {"known_error": "Twenty donors' levels were 0.15 eV from measured ones on average, but the seven deeper than 0.1 eV were 0.4 off and the worst 1.4; formation energies were 0.5 eV off for Schottky and Frenkel pairs, nearly all in halides, and a like calculation of neutral oxygen vacancies was 0.8 eV off."}}, "run_times": {"this_property": ["Our DFT code, r²SCAN single point (12 atoms, 90 k-points): 3 s on 4 vCPUs (AMD EPYC 9R45).", "Our DFT code, HSE06 single point with band energies (12 atoms, 64 k-points, bands at 4 k-points): 15 s on 16 vCPUs (AMD EPYC).", "Our DFT code, r²SCAN single point with band energies (12 atoms, 216 k-points, bands at 4 k-points): 4 s on 4 vCPUs (AMD EPYC 9R45).", "Our DFT code, r²SCAN DFPT Γ-point phonons, permittivity and Born charges with their ground state (12 atoms, 90 k-points, further k-points of its own for the field's response): 14 s on 16 vCPUs (AMD EPYC).", "pydefect, finite-size charge corrections, 18 runs: 2 to 3 s each on 4 vCPUs (Intel Xeon), summing to 37 s.", "Its runs, timed or not, include those on the perfect crystal, and any on an element, but not those behind its hull of competing phases."]}}